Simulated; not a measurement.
{"fragment": "Al(C2H5)3", "formula": "AlC6H15", "covered_by": "Cl*, 14 in the cell, or 10.0 a nm²", "face": "Al₃Ti(110)", "about": "Part of a network of reactions for the thermal atomic layer deposition of Al3Ti on itself. The slab was cut from the crystal at rev-vdW-DF2's lattice (a = 3.833, c = 8.610 Å), and is 8.1 Å thick, with its lowest 57% of atoms held and Al outermost. In rev-vdW-DF2 it had the lowest surface energy of 23 endings of 9 low-index faces that aren't polar, each in its smallest cell, at chemical potentials midway between those of the film's equilibria with its two neighbouring solids. In rev-vdW-DF2's tests of this slab with Cl, CO and an adatom, a finer k-mesh than the energies' moved an energy of adsorption by up to 0.03 eV (1.9%), a wider cell (where the site was the same) by 0.007 eV (0.5%), and more held layers by 0.07 eV (4.5%), where the percentages are of those energies' mean size.", "method": "Plane-wave PAW DFT in our DFT code. rev-vdW-DF2 made the structures and vibrations, from starts that learned potentials proposed, and r²SCAN+rVV10, optB88-vdW and RPBE are single points on those structures. optB88-vdW is close kin to rev-vdW-DF2, so their agreement shows little. RPBE has no dispersion, so it binds large fragments too weakly, to the slab and to each other. A star marks what is adsorbed. Energies are electronic, with no zero-point energy unless they say so. PET-MAD ran with D3 dispersion. The slab is Al66Ti18, with its lowest 48 atoms held, in a cell of 1.40 nm² by 27.5 Å, with a dipole correction. Its k-mesh is 2×2 shifted for structures and 3×3 shifted for energies, which are extrapolated from a Gaussian smearing of 0.2 eV. Each energy had a search for lower electronic states. rev-vdW-DF2's also tested for a magnet, and the other methods have spin only where it found one. In a bond or a structure the slab's atoms are marked (s) and the layer's (l), and z is from the slab's highest atom under the layer alone. Atoms count as bonded within 1.22 times the sum of their covalent radii plus 0.1 Å, and hollows of different stacking aren't told apart. Wavenumbers are with the slab held still, so by the reduced mass the stretch of a bond to one of its atoms is too low, by up to about half where that atom is much the lighter. The layer is held still too, so the stretch of a heavy atom's bond to one of its light atoms can be several times too low. The layer's copies are spectators, and whatever the equation names is added to them. Every structure has that same count, which stay whole on the slab but are arranged anew, and its energy is taken against the layer alone, as its own search arranged it, which needn't be the lowest way. What is added can squeeze the spectators into the rest of a small cell, which can cost more than on a wide face at this coverage. Only a metal atom that is added, bare or in a complex, may bond to spectators, and not if one of its ligands is their like. Any other bond to one counts as another species, and so as another step. Whether such a layer would form, or last at a process's temperature, isn't tested here.", "the_layer_alone_in_rev-vdW-DF2": {"copies_by_their_bonds": {"Cl to 2 Al": 10, "Cl to 2 Al and 1 Ti": 4}, "it_rebuilds_the_face": "It moves atoms of the slab by up to about 1.5 Å."}, "known_errors": ["Against 9 binding energies of H, O and small molecules on Ru, Rh and Ir, derived from measurements, the mean absolute error was 0.33 eV (29% of the mean size) in rev-vdW-DF2, 0.49 (43%) in r²SCAN+rVV10, 0.33 (29%) in optB88-vdW and 0.29 (25%) in RPBE. In rev-vdW-DF2, all of them were too strong. RPBE's error is mostly that of NH₃ and two alkanes, which it binds too weakly or not at all. In rev-vdW-DF2, 7 differences between them of over 0.2 eV (0.61 on average) were 25% off, and 100% had the right sign. So rev-vdW-DF2 missed our pass mark (0.2 eV and 25%, with differences under 50% off and 85% right in sign). Trends between faces are barely tested. No measured case had a halogen, a precursor or a large ligand, or was on Mo or a compound.", "In all 26 whole reactions that were checked against tabulated enthalpies (of metal halides, carbonyls and RuO₄), all four methods put the way from the gaseous precursor to the film too far uphill, by a mean 1.6 to 1.9 eV a molecule (47% to 57% of the mean size). Their spread doesn't show this error, and how it's shared among the steps is unknown.", "That check is of clean faces. Among spectators only two values were checked, water's binding among O on Ru and CO's barrier to burning among O on Rh (with 0.44 of a layer, against the measured 0.5), and the mean absolute error was 0.18 eV (20% of the mean size) in rev-vdW-DF2, 0.33 (37%) in r²SCAN+rVV10, 0.18 (21%) in optB88-vdW and 0.27 (30%) in RPBE. These are too few for a pass.", "A lower arrangement may exist. A fragment that is no step's reactant has seldom had such a start.", "Of 161 random states and tops on covered faces, a search twice as long from another seed found one lower by over 0.1 eV for 29 (18%), by 1.12 eV at most, and only a higher one for 25. It found one for 1 of the 2 that had none.", "In 14 random cases with no spin in the narrower cells, VASP's r²SCAN+rVV10 gave the saddles' heights over their two ends within 0.008 eV of this program's on average (1.0% of their mean size), and 0.04 eV at worst."], "search": "The learned potential PET-MAD relaxed 112 starts, and then 96 changes to the lowest. The starts brought the free molecule down onto the layer or into a hole in it, or took its poses from the clean face, so a lower form may lie behind a barrier. Some were set aside, as one of the slab's atoms left its site (39 starts); a spectator rose out of contact with the slab (2 starts). Another learned potential relaxed the lowest again. DFT relaxed 5 of the proposed structures.", "reaction": "Al(C2H5)3(g) → Al(C2H5)3*", "its_energy_eV": {"covered": {"rev-vdW-DF2": -0.79, "r²SCAN+rVV10": -0.8, "optB88-vdW": -1.04, "RPBE": 0.48, "range": "1.52 eV, 195% of their mean size (0.25 eV without RPBE)", "signs": "differ, but only by RPBE's"}}, "in_rev-vdW-DF2": {"bonded": "it lies clear of the slab; Al to a spectator's Cl", "bonds_to_the_slab_Å": "none, and the nearest contact is 3.88 Å", "own_bonds_Å": {"Al1–C2": 1.98, "C2–C5": 1.53, "Al1–C9": 1.99, "C9–C12": 1.54, "Al1–C16": 1.99, "C16–C19": 1.54}, "bader_charge_e": 0.02, "bader_charges_e": {"Al1": 2.23, "C2": -0.65, "C5": 0.04, "C9": -0.65, "C12": 0.04, "C16": -0.65, "C19": 0.04}, "work_function_eV": {"the_layer_alone": 5.12, "with_it": 5.3}, "wavenumbers_cm-1": "39 48 54 66 73 79 88 97 100 119 128 135 194 219 221 262 286 292 465 530 539 597 622 624 884 889 901 928 932 933 986 989 991 1146 1151 1158 1210 1212 1217 1357 1358 1359 1392 1393 1395 1439 1440 1443 1451 1451 1452 2880 2884 2886 2909 2910 2913 2934 2940 2946 2959 2961 2964 2982 2983 2986", "to_the_nearest_spectators_Å": ["Al1–Cl(l) 2.79", "H10–Cl(l) 2.78", "H8–Cl(l) 2.80"], "structure_Å": "Al1 0.00 0.00 3.90; C2 0.66 1.86 4.07; H3 0.71 2.07 5.16; H4 1.71 1.92 3.73; C5 -0.18 2.95 3.39; H6 0.22 3.96 3.54; H7 -1.22 2.95 3.76; H8 -0.24 2.78 2.30; C9 1.29 -1.48 4.19; H10 0.92 -2.40 3.70; H11 1.24 -1.71 5.27; C12 2.75 -1.21 3.80; H13 2.84 -0.97 2.73; H14 3.17 -0.35 4.35; H15 3.41 -2.07 3.99; C16 -1.94 -0.33 4.13; H17 -2.09 -0.41 5.23; H18 -2.51 0.58 3.84; C19 -2.56 -1.56 3.45; H20 -2.04 -2.49 3.73; H21 -2.51 -1.48 2.36; H22 -3.63 -1.70 3.71; Cl(l) 0.00 -0.29 1.12; Cl(l) -0.05 -3.74 1.47; Cl(l) -0.04 4.13 -0.15"}, "notes": ["On the clean face it relaxed to Al(C2H5)* + 2 C2H5*."], "notes_on_the_results": {"doubts": ["Al(C2H5)3*, with the layer, moves an atom of the slab by about 1.55 Å, so it doesn't simply lie on the face as that was cut."]}, "run_times": ["a search for a fragment's layers with the learned potential PET-MAD (108 atoms): 3,457 s on 16 vCPUs (AMD EPYC).", "anneals by molecular dynamics, and relaxations with a learned potential, and not DFT (98 atoms): 117 s on one shared H100.", "relaxations with a learned potential, and not DFT, 2 runs (98 to 120 atoms): 1 to 2 s each on one shared H100.", "rev-vdW-DF2 relaxation of a slab in our DFT code, 7 runs (98 to 120 atoms): 88 to 255 s each on 16 vCPUs (AMD EPYC, Intel Xeon).", "rev-vdW-DF2 single point on a slab in our DFT code, with a search for lower electronic states, 4 runs (98 to 120 atoms): 44 to 311 s each on 16 vCPUs (AMD EPYC, Intel Xeon).", "a search for a fragment's poses with the learned potential PET-MAD (106 atoms): 2,169 s on 16 vCPUs (AMD EPYC).", "a search for a fragment's poses among spectators with the learned potential PET-MAD (120 atoms): 2,621 s on 16 vCPUs (Intel Xeon).", "r²SCAN+rVV10 single point on a slab in our DFT code, with a search for lower electronic states, 2 runs (98 to 120 atoms): 136 to 502 s each on 16 vCPUs (AMD EPYC, Intel Xeon).", "optB88-vdW single point on a slab in our DFT code, with a search for lower electronic states, 2 runs (98 to 120 atoms): 65 to 171 s each on 16 vCPUs (Intel Xeon).", "RPBE single point on a slab in our DFT code, with a search for lower electronic states, 2 runs (98 to 120 atoms): 48 to 64 s each on 16 vCPUs (Intel Xeon).", "rev-vdW-DF2 force constants of an adsorbate by finite differences in our DFT code, 4 runs (120 atoms): 634 to 2,163 s each on 16 vCPUs (AMD EPYC, Intel Xeon)."]}